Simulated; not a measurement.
{"formula": "RbY(NH2)4", "space_group": "C2/c", "property": "electric field gradients and quadrupole couplings", "method": {"name": "r²SCAN", "program": "dft", "known_error": "In our tests on 74 crystals, 83 quadrupole couplings of various elements lay typically 10% from the measured ones, and within 25% four times in five, though small ones can be far off."}, "notes": ["The gradients are for atoms at rest. Vzz is the tensor's principal value of largest size. A coupling is the size of eQVzz/h, for the isotope's tabulated quadrupole moment Q (Stone, IAEA, INDC(NDS)-0833, 2021). A site's number counts its element's sites in the structure's order.", "Our tests had no ²H, and no ¹⁴N in a molecule. Where water or a CH₃, NH₃ or NH₄ group turns, a measured coupling is an average, and can be far smaller.", "The remaining notes are on the crystal's structure and ground state.", "The gap in r²SCAN is typically 20 to 30% too narrow, by our tests."], "caution": "Some of these results are doubtful; see the notes after them.", "values": {"sites": {"Rb": {"Vzz_1e21_V_per_m2": 4.87, "asymmetry": 0.26, "isotope": "87Rb", "quadrupole_coupling_size_MHz": 15.7, "highest_NQR_line_MHz": 7.94}, "Y": {"Vzz_1e21_V_per_m2": -2.49, "asymmetry": 0.91}, "N1": {"Vzz_1e21_V_per_m2": -7.52, "asymmetry": 0.8, "Vzz_axis": "at 90° to the line to its nearest atom, an H", "isotope": "14N", "quadrupole_coupling_size_MHz": 3.72, "highest_NQR_line_MHz": 3.53}, "N2": {"Vzz_1e21_V_per_m2": -6.68, "asymmetry": 0.89, "Vzz_axis": "at 88° to the line to its nearest atom, an H", "isotope": "14N", "quadrupole_coupling_size_MHz": 3.3, "highest_NQR_line_MHz": 3.21}, "H1": {"Vzz_1e21_V_per_m2": 3.87, "asymmetry": 0.1, "isotope": "2H", "quadrupole_coupling_size_MHz": 0.268, "highest_NQR_line_MHz": 0.207}, "H2": {"Vzz_1e21_V_per_m2": 3.92, "asymmetry": 0.13, "isotope": "2H", "quadrupole_coupling_size_MHz": 0.271, "highest_NQR_line_MHz": 0.212}, "H3": {"Vzz_1e21_V_per_m2": 3.81, "asymmetry": 0.13, "isotope": "2H", "quadrupole_coupling_size_MHz": 0.263, "highest_NQR_line_MHz": 0.206}, "H4": {"Vzz_1e21_V_per_m2": 3.61, "asymmetry": 0.11, "isotope": "2H", "quadrupole_coupling_size_MHz": 0.25, "highest_NQR_line_MHz": 0.194}}}, "structure": {"cell": {"a": 7.267, "b": 17.174, "c": 5.855, "beta": 116.71}, "sites": [["Rb", "4e", 0, 0.1928, 0.25], ["Y", "4e", 0, 0.4345, 0.25], ["N", "8f", 0.207, 0.3395, 0.1873], ["N", "8f", 0.2044, 0.4569, 0.697], ["H", "8f", 0.1507, 0.0206, 0.2328], ["H", "8f", 0.15, 0.1438, 0.7852], ["H", "8f", 0.1511, 0.3104, 0.0175], ["H", "8f", 0.2068, 0.4209, 0.8372]], "relaxed_in": "r²SCAN", "starting_structure": "a guess, made by putting other elements into another crystal's structure, and relaxing or resizing it with learned potentials"}, "ground_state": {"method": "r²SCAN", "program": "dft", "energy_above_hull_meV_per_atom": 0, "magnetic_order": "none"}, "notes_on_the_results": {"notes": ["By Löwdin's projections, N1's p orbital along the axis of Vzz holds 1.78 electrons, and the two across it 1.37 each on average; N2's p orbital along the axis of Vzz holds 1.74 electrons, and the two across it 1.37 each on average. These counts move charge from anions to cations, so they compare only between sites with like neighbours, and to about 0.03 electron. In our tests such counts followed large changes of a gradient, but not always those of about 10%.", "Where the asymmetry is near 1, Vzz's sign and axis say little."]}, "run_times": {"this_property": ["r²SCAN single point with electric field gradients (28 atoms, 135 k-points): 6 s on 16 vCPUs (Intel Xeon).", "r²SCAN single point (28 atoms, 135 k-points): 12 s on 16 vCPUs (Intel Xeon).", "Together these used 4.8 vCPU-minutes."]}}